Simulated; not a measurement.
{"formula": "CuSnSbSe3", "space_group": "P2_1/m", "property": "effective masses", "method": {"name": "r²SCAN+rVV10 without spin–orbit coupling or phonons, as the bare bands' conductivity masses, averaged over each edge's carriers at 300 K", "program": "The DFT code and BoltzTraP2 26.3.1", "known_error": "In our tests against HSE06 with spin–orbit coupling, r²SCAN's mean masses were 8% off for the electrons of 12 semiconductors and 13% off for the holes of nine, which were mostly too light."}, "notes": ["A carrier's mass is the harmonic mean over directions.", "The distance to the next band is the least at one k-point, among the states within 0.1 eV of the edge.", "Spin–orbit coupling on its heavy atoms can change the masses markedly.", "Coordinates of k are in the reciprocal axes of the conventional cell.", "The remaining notes are on the crystal's structure and ground state.", "r²SCAN+rVV10 puts Cu's and Ag's filled d levels too high, so such a compound's gap is typically 0.6 to 1.1 eV too narrow, and can close."], "structure": {"cell": {"a": 8.389, "b": 4.002, "c": 8.897, "beta": 100.42}, "sites": [["Cu", "2e", 0.0664, 0.25, 0.0781], ["Sn", "2e", 0.1856, 0.25, 0.7679], ["Sb", "2e", 0.6731, 0.25, 0.6396], ["Se", "2e", 0.0996, 0.25, 0.362], ["Se", "2e", 0.5833, 0.25, 0.3305], ["Se", "2e", 0.7689, 0.25, 0.986]], "relaxed_in": "r²SCAN+rVV10", "starting_structure": "a calculated one from the Alexandria database"}, "values": {"electron_mass_mₑ": 0.26, "electron_masses_by_direction_mₑ": {"at 20° from a": 0.15, "along b": 0.31, "at 20° from the normal to the ab plane": 0.58}, "electron_density_of_states_mass_mₑ": 0.95, "effective_density_of_conduction_states_at_300_K_per_cm3": 2.3e+19, "conduction_bottom_at": "near k = (0.2, 0.41, 0.36)", "distance_to_the_next_conduction_band_eV": 0.0, "hole_mass_mₑ": 0.31, "hole_masses_by_direction_mₑ": {"along b": 0.14, "at 5° from the normal to the bc plane": 0.49, "at 5° from c": 1.5}, "hole_density_of_states_mass_mₑ": 1.2, "effective_density_of_valence_states_at_300_K_per_cm3": 3.2e+19, "valence_top_at": "near k = (0.09, 0.05, −0.24)", "distance_to_the_next_valence_band_eV": 0.28}, "ground_state": {"method": "r²SCAN+rVV10", "program": "dft", "energy_above_hull_meV_per_atom": 76, "magnetic_order": "none"}, "run_times": {"this_property": ["r²SCAN+rVV10 single point with band energies, 6 runs (12 atoms, 80 k-points): from 13 s (bands at 56 k-points) to 25 s (bands at 320 k-points) on 16 vCPUs (AMD EPYC), summing to 2.0 min.", "r²SCAN+rVV10 single point with band energies (12 atoms, 80 k-points, bands at 1 k-point): 15 s on 4 vCPUs (AMD EPYC).", "BoltzTraP2, band interpolation and Boltzmann transport (12 atoms, 4 bands, 753 irreducible k-points): 31 s on 4 vCPUs (AMD EPYC).", "Together these used 36 vCPU-minutes."]}}